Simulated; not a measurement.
{"property": "capture of carriers at a defect's level", "host": "monoclinic HfO₂", "formula": "HfO2", "space_group": "P2_1/c", "defect": "Al on a site of Hf next to an interstitial H", "symbol": "Al_Hf–H_i", "level": "(-1/-2)", "method": "Every value is calculated by DFT, and not measured, in our plane-wave PAW DFT code. Each is under its method's name: the screened hybrid HSE06; DD-r²SCAN, which is r²SCAN with a share of 1/ε∞ = 0.22 of unscreened exact exchange; the middle-range hybrid HISS; or plain r²SCAN, whose gap is too narrow. The cell has 144 sites, on r²SCAN's lattice, with one mean-value k-point and smooth cutoffs centred on 510 eV (HSE06 and HISS) and 540 eV (DD-r²SCAN and r²SCAN). Each charge's start came from a search of many sites, shapes and spins in r²SCAN and HSE06, on an earlier build. HSE06 relaxed those starts. To find two states that a downhill path joins, one charge's structure is then given the other charge and relaxed. Each method relaxed both states at those spins, and followed each along the line through the minima, with closed shells kept unpolarised. Lower electronic states were searched for at both minima's structures, and not at the other points. The points take a looser SCF tolerance than the default, which moved a test's energy by under 0.2 meV. Where the carrier leaves its orbital on the defect, the difference of the two curves is extended as a straight line. Levels have Kumagai and Oba's correction (Phys. Rev. B 89, 195205), and count from that method's own band edges. The ions beyond the cell are added, as a second vibration that a point charge displaces, to the relaxation energies, Huang–Rhys factors, light, barriers and cross-sections. Cross-sections follow Alkauskas, Yan and Van de Walle (Phys. Rev. B 90, 075202), on each method's anharmonic curves. All take HSE06's electron–phonon coupling with the bands within 26 meV of the edge, uncorrected for the cell's charge, and a point charge's Sommerfeld factor at HSE06's harmonic mean mass. That analysis is by our own code. There is no spin–orbit coupling, dispersion term, vibrational entropy or narrowing of the gap by vibrations.", "lab_check": {"result": "This kind missed most of the marks that were set before it was compared with measurements. Only its levels passed. The figures are HSE06's, mostly for Si, Ge and GaN, and no gate oxide or silicon nitride was checked.", "levels": "Passed in HSE06 and DD-r²SCAN, and missed in the other two. 55 of 57 were found, and missed by 0.13 eV on average (10% of the gap), and by up to 0.67. DD-r²SCAN's missed by 0.13, HISS's by 0.18 and r²SCAN's by 0.28. Differences within a host missed by 0.14 eV, which is 90% of their mean size, though those over 0.2 eV had the right sign in 93% of pairs. The only three in oxides (Ga₂O₃ and ZnO) were all about 0.4 eV too shallow (34 to 71% of their depth). HSE06's gaps of GaN and AlN are 8% too narrow, and the other hybrids' 5 to 16% too wide. Oxides' gaps may be further off.", "relaxation_energies": "Missed. 20 were too large by 0.17 eV on average (53% of the measured mean), as an offset and not a factor, and the other hybrids' were larger still. In GaN about 0.07 eV of that comes from how the measured ones are defined. Changes within a host were good to 28%, and those over 0.1 eV had the right sign in 96% of pairs. Ten phonon energies were 37% too low, largely as they leave out the ions beyond the cell.", "light": "Missed. All 16 energies were too low, by 0.45 eV on average (17%; DD-r²SCAN's missed by 12% and HISS's by 11%) and by up to 1.3 in ZnO, though changes over 0.2 eV within a host all had the right sign. Ten widths in GaN were within 11% on average, but their order was unreliable.", "cross_sections": "Missed badly. 30 of 44 got a value. The 16 that release under three times their relaxation energy were off by a median factor of 10, and by up to 10⁵. The other 14 were off by a median factor of about 6,000, and by up to 10¹⁰ or more, nearly all too low, as were all 7 at attractive centres.", "barriers": "Missed. The cross-sections' own had a value for only 11, which missed by 0.02 eV on average, or as much as their size. Of the 16 classical barriers on the curves, 8 were under 0.1 eV, and the rest were 0.12 to 2.3 eV. So a high barrier or a small cross-section here doesn't show that the real capture is slow."}, "known_error": "A random sample, of 69 levels of 25 defects, was repeated in HSE06 in a cell about twice as large, at one k-point. In gaps over 2 eV the levels moved by 0.3% of the gap on average, the relaxation energies by 1.5% of their mean and the barriers by 5% of theirs. In narrower gaps those were 1.3%, 7% and 27%, the last mostly in a few cases. Cross-sections typically moved under twofold, but at worst by over 10⁵ (in Ge). By the later, fuller set of those repeats, about one in nine distances between the minima, and one in seven Huang–Rhys factors, moved by 10% or more. Searching 26 crossings in all coordinates changed their barriers by about 20% of their mean, and lowered 5 by over 0.1 eV. In a small cell, VASP's HSE06 repeated 172 sums of the two relaxation energies to 0.3% of their mean in the wider gaps, and to 0.5% in the narrower. In one more it ended in another electronic state, and was 55% higher. A barrier that rests on an extended curve is rough. Searching 61 defects again, with three times the random moves, found a lower state at 7 of their 183 stable charges (4%).", "definitions": "Q is the mass-weighted distance along the straight line from the higher charge's minimum (x = 0) to the lower's (x = 1). A charge's relaxation energy is its energy at the other's structure above its own minimum. Its phonon energy is from the cell's curvature along Q about that minimum, and its Huang–Rhys factor counts the phonons in its relaxation. A barrier on the curves is the least classical energy at which the two states meet, with the carrier at its band's edge. Tunnelling or a crossing off the line can make a real activation energy far lower, and a repulsive centre's field adds to it. Marcus's is (released − λ)²/4λ, for the mean relaxation energy λ, where the two are within twofold. A capture is inverted if it releases more than the final charge's relaxation energy. Light's energies are vertical ones, between the level and that band's edge. They're given where they lie in the gap and both charges keep the carrier on the defect, and don't show that it glows. A width is at half height, for a Gaussian. It takes one vibration along the line for all those in the cell, and so is narrower than they would give wherever soft and stiff ones both take part. A cross-section is for direct capture by many phonons alone, into one final structure, and is the coefficient over √(3kT/m), with the density-of-states mass. It leaves out capture through excited or hydrogen-like states, other vibrations, Auger capture and light, so a real one can be far larger. The carrier is taken to be in its band, though many oxides trap holes by themselves. A host's atom between the sites, with an empty site beside it, has sometimes just swung aside by about 1 Å, with its bonds whole. A small v is a vacancy.", "notes_with_values_in_HSE06_unless_they_name_another_method": ["In this host HSE06 traps a hole with no defect, about 0.11 eV from its band's edge. So a defect binds one only by as much as its level is deeper than that.", "Some of these results are doubtful; see the notes after them."], "band_gap_eV": {"HSE06": 5.72, "DD-r²SCAN": 6.58, "HISS": 6.58, "r²SCAN": 4.59}, "level_above_valence_band_eV": {"HSE06": 5.79, "DD-r²SCAN": 6.33, "HISS": 6.57}, "distance_between_the_minima_u½Å": {"HSE06": 2.42, "DD-r²SCAN": 2.47, "HISS": 2.61}, "longest_move_of_an_atom_Å": {"HSE06": 0.14, "DD-r²SCAN": 0.13, "HISS": 0.14}, "part_of_each_relaxation_energy_from_ions_beyond_the_cell_eV": 0.28, "states": [{"charge": -1, "net_spin_μB": 1, "structure_in_HSE06": "One Al lies 0.38 Å from a 7-fold site of Hf, with 6 O at 1.87 to 2.12 Å and 1 H at 2.24 Å. One H lies between the sites, with 1 O at 0.97 Å. Those two atoms are 2.24 Å apart.", "relaxation_energy_eV": {"HSE06": 0.83, "DD-r²SCAN": 0.89, "HISS": 0.95}, "phonon_energy_meV": {"HSE06": 26, "DD-r²SCAN": 27, "HISS": 27}, "Huang_Rhys_factor": {"HSE06": 25.0, "DD-r²SCAN": 26.0, "HISS": 28.0}}, {"charge": -2, "net_spin_μB": 0, "structure_in_HSE06": "One Al lies 0.35 Å from a 7-fold site of Hf, with 6 O at 1.88 to 2.05 Å and 1 H at 2.24 Å. One H lies between the sites, with 1 O at 0.96 Å. Those two atoms are 2.24 Å apart.", "relaxation_energy_eV": {"HSE06": 0.56, "DD-r²SCAN": 0.65, "HISS": 0.68}, "phonon_energy_meV": {"HSE06": 25, "DD-r²SCAN": 27, "HISS": 27}, "Huang_Rhys_factor": {"HSE06": 14.0, "DD-r²SCAN": 17.0, "HISS": 18.0}}], "electron_capture": {"reaction": "Al_Hf–H_i(-1) + e⁻ → Al_Hf–H_i(-2)", "centre": "repulsive", "energy_released_eV": {"HSE06": -0.07, "DD-r²SCAN": 0.25, "HISS": 0.01}, "barrier_on_the_curves_eV": {"DD-r²SCAN": 0.08}, "Marcus's_barrier_eV": {"HSE06": 0.21, "DD-r²SCAN": 0.09, "HISS": 0.2}, "absorbed_light_that_frees_the_carrier_eV": {"HSE06": 0.76, "DD-r²SCAN": 1.15, "HISS": 0.96}, "direct_multiphonon_cross_section_at_300_K_cm²": {"HSE06": 8.5e-20, "DD-r²SCAN": 3.9e-17, "HISS": 1.7e-19}, "its_range_among_the_hybrids_in_decades": 2.7, "in_HSE06": {"coupling_eV_per_u½Å": 0.06, "coupling_taken_at": "Al_Hf–H_i(-2)", "Sommerfeld_factor_at_300_K": 0.009, "coefficient_at_300_K_cm³_per_s": 7.9e-13, "cross_section_cm²": {"150 K": 6.5e-23, "450 K": 1.6e-18}, "its_activation_energy_near_300_K_eV": 0.21}}, "hole_capture": {"reaction": "Al_Hf–H_i(-2) + h⁺ → Al_Hf–H_i(-1)", "centre": "attractive", "energy_released_eV": {"HSE06": 5.79, "DD-r²SCAN": 6.33, "HISS": 6.57}, "barrier_on_the_curves_eV": {"HSE06": "over 2.5", "DD-r²SCAN": "over 2.5", "HISS": "over 2.5"}, "Marcus's_barrier_eV": {"HSE06": "over 2.5", "DD-r²SCAN": "over 2.5", "HISS": "over 2.5"}, "emitted_light_eV": {"HSE06": 4.96, "DD-r²SCAN": 5.43, "HISS": 5.61}, "its_width_at_0_K_eV": {"HSE06": 0.49, "DD-r²SCAN": 0.5, "HISS": 0.51}, "doubts_on_the_cross_section": "In HSE06 the capture releases over three times its relaxation energy, where one vibration gives far too little, and other routes usually take over. An attractive centre often captures much faster through its hydrogen-like states.", "direct_multiphonon_cross_section_at_300_K_cm²": {"HSE06": "under 1e-24", "DD-r²SCAN": "under 1e-24", "HISS": "under 1e-24"}, "in_HSE06": {"coupling_eV_per_u½Å": 0.0045, "coupling_taken_at": "Al_Hf–H_i(-2)", "Sommerfeld_factor_at_300_K": 30.0}}, "agreement_between_methods": {"the_level_lies": {"outside the gap": "HSE06", "in the gap's upper half": "DD-r²SCAN and HISS"}, "the_lower_barrier_on_the_curves_is": {"the electron's": "HSE06, DD-r²SCAN and HISS"}, "the_electron's_capture_is": {"not inverted": "HSE06, DD-r²SCAN and HISS"}, "the_hole's_capture_is": {"inverted": "HSE06, DD-r²SCAN and HISS"}, "range_of_λ_among_the_hybrids_as_percent_of_its_mean": 16}, "atoms_in_HSE06": {"orbital_that_takes_the_carrier": "By Löwdin's projections at x = 0.5 and one k-point, which can make like atoms differ, it has 29% on Hf1 (mostly d), 18% on Hf5 (mostly d) and 17% on Hf4 (mostly d), and 30% on the half of the atoms that is furthest from the defect.", "bonds_and_near_distances_that_change_most_Å_from_-1_to_-2": ["Hf1–O1 2.362 → 2.511", "O1–Al1 2.120 → 2.029", "Hf1–O9 2.204 → 2.292", "Hf3–O10 2.123 → 2.049", "Hf4–O11 2.155 → 2.225", "Hf4–O12 2.276 → 2.328"], "columns": "atom | place at x = 0, in Å from the defect's middle | move to x = 1, in Å | moments at x = 0 and 1, in μB | Bader charges likewise", "nearest_atoms": ["Al1 | 0.85 -0.38 -0.63 | -0.02 0.01 0.02 | 0.00 0.00 | 2.59 2.59", "H1 | -0.85 0.38 0.63 | -0.04 0.04 -0.04 | 0.00 0.00 | 0.58 0.58", "O1 | -0.27 1.11 0.40 | 0.06 -0.04 0.00 | 0.01 0.00 | -1.38 -1.39", "O2 | -0.81 -1.24 -0.61 | -0.01 -0.01 0.00 | 0.00 0.00 | -1.47 -1.47", "O3 | 1.88 -1.71 -1.54 | -0.01 0.00 0.01 | 0.00 0.00 | -1.49 -1.48", "O4 | 0.13 0.43 -2.21 | -0.01 0.00 0.00 | 0.00 0.00 | -1.44 -1.44", "O5 | 2.31 0.84 -1.18 | -0.01 0.00 0.00 | 0.00 0.00 | -1.49 -1.49", "O6 | 1.51 -1.45 0.98 | 0.00 -0.01 0.01 | 0.00 0.00 | -1.48 -1.48", "O7 | -0.77 0.50 3.02 | 0.00 -0.01 0.00 | 0.00 0.00 | -1.37 -1.37", "O8 | -3.11 0.87 1.33 | 0.00 -0.01 0.00 | 0.01 0.00 | -1.42 -1.42", "Hf1 | -2.12 2.55 0.14 | -0.03 0.09 0.04 | 0.31 0.00 | 2.52 2.24", "Hf2 | 0.47 1.99 2.35 | 0.00 -0.02 -0.01 | 0.01 0.00 | 2.76 2.76", "O9 | -2.70 0.98 -1.29 | -0.01 0.00 -0.01 | 0.01 0.00 | -1.42 -1.42", "O10 | -3.77 3.50 1.16 | -0.13 -0.03 0.03 | 0.05 0.00 | -1.45 -1.44", "Hf3 | -4.70 1.99 2.32 | -0.01 -0.01 0.01 | 0.04 0.00 | 2.75 2.73", "Hf4 | -2.46 4.58 2.69 | -0.01 0.00 -0.08 | 0.12 0.00 | 2.70 2.53", "O11 | -1.70 3.91 4.59 | 0.01 -0.02 -0.02 | 0.00 0.00 | -1.36 -1.36", "Hf5 | -4.21 5.02 -0.29 | 0.06 -0.02 0.03 | 0.17 0.00 | 2.66 2.53", "O12 | -3.56 6.13 3.93 | -0.01 0.01 0.00 | 0.00 0.00 | -1.41 -1.41"]}, "curves_in_HSE06": {"columns": "x | Q in u½Å | the cell's energy in eV above its own minimum, of Al_Hf–H_i(-1) | of Al_Hf–H_i(-2). Brackets mark a point that the curve leaves out, as one charge's electrons are changing their state there or before it, and a dash one that wasn't obtained.", "points": ["-2.61 | -6.31 | (2.605) | –", "-2.33 | -5.64 | (1.871) | –", "-1.41 | -3.42 | (0.419) | (0.657)", "-0.53 | -1.27 | 0.101 | (0.397)", "0.00 | 0.00 | 0.000 | 0.278", "0.25 | 0.60 | 0.030 | 0.185", "0.50 | 1.21 | 0.128 | 0.094", "0.75 | 1.81 | 0.299 | 0.026", "1.00 | 2.42 | 0.549 | 0.000", "1.59 | 3.85 | 1.478 | 0.183", "2.05 | 4.96 | 2.553 | 0.625", "2.53 | 6.12 | 4.022 | 1.418", "3.02 | 7.30 | 5.903 | 2.616"]}, "host_crystal": {"primitive_cell_Å": ["5.1136 0.0000 -0.0068", "0.0000 5.1816 0.0000", "-0.8647 0.0000 5.2237"], "supercell_matrix": [[-1, 2, -1], [1, 2, 1], [2, -1, -1]], "nearest_image_Å": 12.4, "means_over_directions_in_r²SCAN": {"optical_permittivity": 4.55, "static_permittivity": 17.6, "mean_longitudinal_optical_phonon_meV": 83}, "masses_of_one_band_and_valley_in_HSE06": {"electron": {"density_of_states": 1.6, "harmonic_mean": 1.3}, "hole": {"density_of_states": 3.1, "harmonic_mean": 2.7}}}, "notes_on_the_results": {"notes_with_values_in_HSE06_unless_they_name_another_method": ["Al_Hf–H_i(-1) is never the lowest charge (a negative U), by at least 1.26 eV: 0 and -2 are equal at 4.45 eV from the valence band's edge.", "This Al_Hf–H_i(-2) lies 2.61 eV above the lowest that was found at that charge, and so is metastable. The level between the two charges' lowest states is at 3.18 eV from the valence band's edge.", "At the other charge's structure Al_Hf–H_i(-2) has a lower electronic state than the one whose values are given: by 0.06 eV in HSE06 (net spin 0 μB), 0.07 eV in DD-r²SCAN (net spin 0 μB) and 0.07 eV in HISS (net spin 0 μB).", "In HSE06 the level lies outside the gap, so one of the two charges would give up its carrier to a band.", "In r²SCAN a carrier spread over the cell on relaxing, so there are no values.", "The carrier lies on a few of the host's atoms, with much of it far from the defect. So this is probably the host's own polaron, held at most by the defect's charge and strain."]}, "run_times": ["HSE06 relaxation and search for lower electronic states in our DFT code, 4 runs (145 atoms): 33 to 40 s each on one H200.", "HSE06 in our DFT code: both charges' relaxations, the points of both curves, and the searches for lower electronic states (145 atoms): 240 s on one H200.", "HSE06 relaxation of the perfect supercell, and band edges in the primitive cell, in our DFT code (144 atoms): 19 s on one H200.", "HSE06 electron–phonon couplings with the band edges in our DFT code (145 atoms): 70 s on one H200.", "DD-r²SCAN in our DFT code: both charges' relaxations, the points of both curves, and the searches for lower electronic states (145 atoms): 343 s on one H200.", "DD-r²SCAN relaxation of the perfect supercell, and band edges in the primitive cell, in our DFT code (144 atoms): 17 s on one H200.", "HISS in our DFT code: both charges' relaxations, the points of both curves, and the searches for lower electronic states (145 atoms): 372 s on one H200.", "HISS relaxation of the perfect supercell, and band edges in the primitive cell, in our DFT code (144 atoms): 49 s on one H200.", "r²SCAN in our DFT code: both charges' relaxations, the points of both curves, and the searches for lower electronic states (145 atoms): 680 s on 32 vCPUs (AMD EPYC).", "r²SCAN relaxation of the perfect supercell, and band edges in the primitive cell, in our DFT code (144 atoms): 20 s on 32 vCPUs (AMD EPYC)."]}